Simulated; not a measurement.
{"formula": "Ag2GeS3", "space_group": "Cmc2_1", "property": "core-level binding energy in X-ray photoemission", "of": {"line": "Ag 3d5/2"}, "method": {"name": "HSE06 without the valence electrons' spin–orbit coupling, with a core electron taken out of one atom in a supercell of 48 atoms, and the valence electrons relaxed (ΔSCF)", "program": "dft", "known_error": "In our tests without moments, this calculation in HSE06 put 15 measured lines of elements past Ti too low by 0.4 to 2.8 eV, so only differences between one element's crystals should be set against measurements."}, "notes": ["The hole leaves the supercell charged. The DFT code adds 0.27 eV for its periodic images, with the electrons' permittivity of 6.8 to 7.6 that it gives in r²SCAN.", "Counted from the valence band's top, an energy tells as much of that top as of the atom's charge, and a spectrum that is counted from the Fermi level would lie higher.", "The energies are the calculation's own, with no measured line to set their scale. In the supercell, the DFT code's search for a lower state of the electrons was off. Satellites, vibrations and surfaces are left out.", "The remaining notes are on the crystal's structure and ground state.", "r²SCAN puts Cu's and Ag's filled d levels too high, so such a compound's gap is typically 0.6 to 1.1 eV too narrow, and can close."], "caution": "The crystal's structure or ground state is in some doubt; see the notes after the results.", "structure": {"cell": {"a": 11.814, "b": 7.04, "c": 6.451}, "sites": [["Ag", "8b", 0.1549, 0.1475, 0], ["Ge", "4a", 0, 0.3407, 0.4713], ["S", "4a", 0, 0.3592, 0.8348], ["S", "8b", 0.1565, 0.1956, 0.3889]], "relaxed_in": "r²SCAN", "starting_structure": "a calculated one from the Materials Project"}, "values": {"binding_energy_from_the_valence_band_top_eV": 364.93, "counted_from": "the valence band's top"}, "ground_state": {"method": "r²SCAN", "program": "dft", "energy_above_hull_meV_per_atom": 5, "magnetic_order": "none"}, "notes_on_the_results": {"notes": ["The same calculation in plain r²SCAN gives 367.64 eV. Part of that difference is the core's own, and alike in all of the element's crystals.", "The remaining notes are on the crystal's structure and ground state.", "The crystal lies 5 meV per atom above another structure of this formula, one from our own calculations in space group Cc."]}, "run_times": {"this_property": ["HSE06 single point (12 atoms, 32 k-points): 22 s on 16 vCPUs (AMD EPYC).", "r²SCAN DFPT permittivity and Born charges with their ground state (12 atoms, 120 k-points, further k-points of its own for the field's response): 94 s on 16 vCPUs (AMD EPYC).", "pydefect, image-charge correction: 2 s on 4 vCPUs (AMD EPYC).", "HSE06 ΔSCF core-level binding energy from a ground state and a spin-polarised core-hole run (48 atoms, 8 k-points): 37 min on 32 vCPUs (Intel Xeon).", "r²SCAN single point (12 atoms, 32 k-points): 12 s on 4 vCPUs (AMD EPYC).", "r²SCAN ΔSCF core-level binding energy from a ground state and a spin-polarised core-hole run (48 atoms, 8 k-points): 83 s on 16 vCPUs (AMD EPYC).", "Together these used 21 vCPU-hours."]}}